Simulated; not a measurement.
{"formula": "Cs4ZnGe2O7", "space_group": "P-1", "property": "effective masses", "method": {"name": "r²SCAN without spin–orbit coupling or phonons, as the bare bands' conductivity masses, averaged over each edge's carriers at 300 K", "program": "The DFT code and BoltzTraP2 26.3.1", "known_error": "We have no test on bands as narrow as its holes', whose masses depend strongly on the functional, and whose real carriers often hop as small polarons, while in our tests the electrons' masses of 12 semiconductors were 8% off HSE06's."}, "notes": ["A carrier's mass is the harmonic mean over directions.", "The distance to the next band is the least at one k-point, among the states within 0.1 eV of the edge.", "Values are capped at 50 mₑ. A heavier mass is only rough, and the interpolation's noise can make it far too light.", "Coordinates of k are in the reciprocal axes of the conventional cell.", "The remaining notes are on the crystal's structure and ground state.", "The gap in r²SCAN is typically 20 to 30% too narrow, by our tests."], "structure": {"cell": {"a": 6.672, "b": 7.624, "c": 7.585, "alpha": 114.66, "beta": 107.75, "gamma": 100.6}, "sites": [["Cs", "2i", 0.1835, 0.7742, 0.4174], ["Cs", "2i", 0.4359, 0.7225, 0.9554], ["Zn", "1a", 0, 0, 0], ["Ge", "2i", 0.2774, 0.2718, 0.4185], ["O", "1h", 0.5, 0.5, 0.5], ["O", "2i", 0.0163, 0.2579, 0.2505], ["O", "2i", 0.2941, 0.2599, 0.6436], ["O", "2i", 0.3028, 0.0582, 0.2193]], "relaxed_in": "r²SCAN", "starting_structure": "a calculated one from the Open Quantum Materials Database"}, "values": {"electron_mass_mₑ": 0.45, "electron_masses_by_direction_mₑ": {"at 17° from [111]": 0.39, "at 17° from c": 0.45, "at 14° from [1−10]": 0.52}, "electron_density_of_states_mass_mₑ": 0.44, "effective_density_of_conduction_states_at_300_K_per_cm3": 7.4e+18, "conduction_bottom_at": "Γ", "distance_to_the_next_conduction_band_eV": 1.72, "hole_mass_mₑ": 9.8, "hole_masses_by_direction_mₑ": {"at 5° from [011]": 3.7, "at 6° from the normal to the bc plane": 32, "at 4° from [01−1]": "over 50"}, "hole_density_of_states_mass_mₑ": 13, "effective_density_of_valence_states_at_300_K_per_cm3": 1.2e+21, "valence_top_at": "zone-boundary point k = (0.5, −0.5, 0)", "distance_to_the_next_valence_band_eV": 0.51}, "ground_state": {"method": "r²SCAN", "program": "dft", "energy_above_hull_meV_per_atom": 50, "magnetic_order": "none"}, "notes_on_the_results": {"notes": ["Holes, whose edge lies at the zone-boundary point k = (0.5, −0.5, 0): 3.74 mₑ at 5° from [011], 32.5 at 6° from the normal to the bc plane and 110 at 4° from [01−1], with a harmonic mean of 9.76. Their density-of-states mass, with all bands and valleys, is 13.0 mₑ. At the edge's own wavevector, the next band lies 0.72 eV lower. Among the states within 0.1 eV of the edge, that vertical distance falls to about 0.51 eV."]}, "run_times": {"this_property": ["r²SCAN single point with band energies, 5 runs (14 atoms, 36 k-points): from 12 s (bands at 320 k-points) to 21 s (bands at 92 k-points) on 16 vCPUs, summing to 88 s.", "BoltzTraP2, band interpolation and Boltzmann transport (14 atoms, 2 bands, 572 irreducible k-points): 6 s on 4 vCPUs (AMD EPYC).", "Together these used 24 vCPU-minutes."]}}